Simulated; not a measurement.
{"material": "NiBi₂ on 3C-SiC(001)", "family": "contacts to silicon carbide", "design": {"semiconductor": "3C-SiC", "face": "(001)", "contact": "NiBi2"}, "name": "NiBi₂ on 3C-SiC(001)", "semiconductor": "3C-SiC", "semiconductor_face": "(001)", "contact": "NiBi2", "contact_structure": "relaxed from COD 4003075", "contact_space_group": "C2/m", "spin": "none, so any magnetic order is left out", "terminating_element": null, "segregated_element": null, "method": "Periodic cells of alternating semiconductor and contact, each with two interfaces and its own orientation of the contact, which takes the strain. The learned potential PET-MAD chose each cell's endings and arrangement. Our DFT code then relaxed all but the semiconductor's middle in r²SCAN (PAW, 480 eV). A barrier joins r²SCAN's Fermi level to the bulk's HSE06 band edges through the electrostatic potential in that middle, with spin–orbit coupling in the valence edge. It and the interface energy are means of the cell's two interfaces. The interface energy is against the bulk semiconductor and the strained contact, whose strain energy is the learned potential's, at the chemical potentials given, and against the pure element for any added atoms. A relaxation has settled once its forces are under 0.12 eV/Å and the next step promises under 0.03 eV, or once they are under 0.35 eV/Å and two steps have gained under 0.03 eV.", "check_against_measurements": {"summary": "This method failed its comparison with measurements on such contacts. Against 8 published barriers of cleanly laid or reacted contacts on bare 6H-SiC, it was 0.39 eV off (root mean square), and 0.18 eV too high on average. Seven more, on oxygen-covered 3C-SiC, were 0.71 eV too low. Over all 15, the difference between two contacts was 0.51 eV off, which is worse than the 0.41 eV of predicting none, and had the right sign in only 12 of 23 pairs that differ by 0.2 eV or more. Most compounds, and interface energies, are unchecked. The calculated gaps are 0.11 to 0.14 eV under the measured ones in Hara's thesis (Kyoto University). So these values are this method's, and aren't known to be a real contact's.", "properties": {}}, "notes": ["every interface is clean and at 0 K; the search lets the outer 3 to 4 Å of each crystal mix, which for a reactive metal can take up most or all of the contact, as that may be only 11 Å thick", "the search is short and can miss the lowest arrangement, and the barriers have no image lowering or band bending", "the k-mesh is shifted to leave out the zone's centre, so states at a band's very edge aren't sampled; a negative barrier means that the Fermi level lies in the band, and its size is rough", "VASP supplied the band edges' small steps from the k-mesh to the true extrema, and the spin–orbit shift"], "electron_barrier_eV": 0.67, "hole_barrier_eV": 1.55, "hse06_band_gap_eV": 2.22, "interface_energy_J_per_m2": 1.27, "values_are": "means over the cells", "cells_without_a_result": 0, "barrier_standard_error_eV": 0.19, "barrier_standard_error_is": "from the 0.27 eV by which such a contact's cells usually scatter", "chemical_potentials_against_the_elements_eV": {"Si": -0.36, "C": -0.36, "Ni": 0.02, "Bi": 0.02}, "cells": [{"contact_face": "(100)", "contact_strains_percent": [4.7, -6.4], "area_angstrom2": 66.3, "formula": "C63Bi24Ni18Si72", "electron_barrier_eV": 0.71, "hole_barrier_eV": 1.51, "interface_energy_J_per_m2": 1.15, "k_mesh": [4, 4, 1], "largest_force_eV_per_angstrom": 0.096, "relaxation_settled": true, "thickest_mixed_layer_angstrom": 0.6, "contact_atoms": 42, "contact_atoms_over_3.6_angstrom_from_the_semiconductors": 22, "structure_from_the_learned_potential": {"lattice_angstrom": [[3.079, 6.157, 0.0], [-9.236, 3.079, 0.0], [1.239, -3.542, 36.717]], "species": ["Bi", "Bi", "Bi", "Bi", "Bi", "Bi", "Si", "Ni", "Ni", "Ni", "Ni", "Ni", "Ni", "Si", "Si", "Si", "Si", "Si", "Si", "Si", "C", "C", "C", "C", "C", "C", "C", "Si", "Si", "Si", "Si", "Si", "Si", "Si", "C", "C", "C", "C", "C", "C", "C", "Si", "Si", "Si", "Si", "Si", "Si", "Si", "C", "C", "C", "C", "C", "C", "C", "Si", "Si", "Si", "Si", "Si", "Si", "Si", "C", "C", "C", "C", "C", "C", "C", "Si", "Si", "Si", "Si", "Si", "Si", "Si", "C", "C", "C", "C", "C", "C", "C", "Si", "Si", "Si", "Si", "Si", "Si", "Si", "C", "C", "C", "C", "C", "C", "C", "Si", "Si", "Si", "Si", "Si", "Si", "Si", "C", "C", "C", "C", "C", "C", "C", "Si", "Si", "Si", "Si", "Si", "Si", "Si", "C", "C", "C", "C", "C", "C", "C", "Si", "Si", "Si", "Si", "Si", "Si", "Si", "C", "C", "C", "C", "C", "C", "C", "Si", "Si", "Si", "Si", "Si", "Si", "Si", "Ni", "Ni", "Ni", "Ni", "Ni", "Ni", "Bi", "Si", "Bi", "Bi", "Bi", "Bi", "Bi", "Bi", "Bi", "Bi", "Bi", "Bi", "Bi", "Ni", "Ni", "Ni", "Ni", "Ni", "Ni", "Bi", "Bi", "Bi", "Bi", "Bi", "Bi"], "cartesian_positions_angstrom": [[-4.735, 7.554, -14.588], [-4.642, 1.764, -14.249], [-1.338, 3.325, -13.812], [-7.38, 5.701, -13.784], [1.301, 6.125, -13.571], [-3.858, 4.862, -12.634], [-7.59, 3.234, -12.439], [-1.404, 5.864, -12.417], [-6.131, 7.784, -12.107], [-2.967, 1.795, -12.102], [-3.255, 7.601, -12.101], [0.416, 4.188, -12.053], [-0.014, 1.57, -12.008], [-1.538, 7.665, -10.501], [-1.222, 4.655, -10.448], [-1.56, 1.565, -10.378], [-4.668, 7.691, -10.338], [1.682, 4.612, -10.317], [-7.577, 4.614, -10.291], [-5.062, 4.62, -10.262], [-1.532, 3.131, -9.317], [-1.509, 6.156, -9.308], [-4.658, 3.052, -9.307], [1.55, 6.182, -9.259], [-4.645, 6.149, -9.237], [-7.708, 3.058, -9.209], [-7.674, 6.17, -9.199], [-3.092, 3.101, -8.237], [-3.063, 6.135, -8.215], [0.005, 6.174, -8.184], [-0.004, 3.099, -8.172], [-6.163, 3.044, -8.154], [-0.005, 0.015, -8.149], [-6.156, 6.166, -8.11], [-3.076, 1.565, -7.111], [-3.079, 4.613, -7.107], [-3.071, 7.664, -7.086], [-0.004, 4.637, -7.084], [-0.008, 1.559, -7.076], [-6.152, 4.6, -7.064], [-6.161, 7.712, -7.051], [-4.61, 1.538, -6.001], [-1.544, 4.622, -5.999], [-1.547, 1.553, -5.995], [-4.609, 4.611, -5.992], [-7.699, 4.619, -5.985], [-4.61, 7.69, -5.984], [1.531, 4.627, -5.98], [-1.542, 3.086, -4.902], [-1.538, 6.159, -4.904], [-7.698, 6.161, -4.898], [1.534, 6.168, -4.9], [-4.615, 3.074, -4.902], [-4.616, 6.151, -4.899], [-7.695, 3.077, -4.899], [0.0, 0.0, -3.81], [0.0, 3.079, -3.81], [-6.157, 3.079, -3.81], [-6.157, 6.157, -3.81], [0.0, 6.157, -3.81], [-3.079, 3.079, -3.81], [-3.079, 6.157, -3.81], [0.0, 1.539, -2.721], [0.0, 4.618, -2.721], [-6.157, 4.618, -2.721], [-6.157, 7.696, -2.721], [-3.079, 1.539, -2.721], [-3.079, 4.618, -2.721], [-3.079, 7.696, -2.721], [-4.618, 7.696, -1.633], [-7.696, 4.618, -1.633], [-4.618, 1.539, -1.633], [-4.618, 4.618, -1.633], [1.539, 4.618, -1.633], [-1.539, 1.539, -1.633], [-1.539, 4.618, -1.633], [-7.696, 3.079, -0.544], [-7.696, 6.157, -0.544], [-4.618, 3.079, -0.544], [-4.618, 6.157, -0.544], [1.539, 6.157, -0.544], [-1.539, 3.079, -0.544], [-1.539, 6.157, -0.544], [-3.079, 6.157, 0.544], [-6.157, 3.079, 0.544], [0.0, 6.157, 0.544], [-3.079, 3.079, 0.544], [-6.157, 6.157, 0.544], [0.0, 0.0, 0.544], [0.0, 3.079, 0.544], [-3.079, 7.696, 1.633], [-6.157, 4.618, 1.633], [-3.079, 1.539, 1.633], [-3.079, 4.618, 1.633], [-6.157, 7.696, 1.633], [0.0, 1.539, 1.633], [0.0, 4.618, 1.633], [-1.539, 4.618, 2.721], [-4.618, 1.539, 2.721], [1.539, 4.618, 2.721], [-1.539, 1.539, 2.721], [-4.618, 4.618, 2.721], [-4.618, 7.696, 2.721], [-7.696, 4.618, 2.721], [-1.539, 6.157, 3.81], [-4.618, 3.079, 3.81], [1.539, 6.157, 3.81], [-1.539, 3.079, 3.81], [-4.618, 6.157, 3.81], [-7.696, 3.079, 3.81], [1.539, 3.079, 3.81], [0.002, 3.079, 4.899], [0.001, 6.155, 4.898], [-6.158, 6.152, 4.899], [-0.0, -0.008, 4.9], [-3.078, 3.084, 4.902], [-3.078, 6.152, 4.903], [-6.158, 3.074, 4.9], [0.009, 1.537, 5.984], [-3.084, 1.541, 5.982], [-3.086, 7.69, 5.99], [-6.152, 4.614, 5.989], [-6.169, 7.685, 5.993], [0.003, 4.618, 5.994], [-3.071, 4.62, 6.009], [-1.536, 1.539, 7.054], [-4.624, 1.548, 7.072], [-7.686, 4.603, 7.078], [-4.63, 7.678, 7.08], [-4.622, 4.613, 7.093], [-1.52, 4.629, 7.097], [1.531, 4.604, 7.096], [1.54, 6.154, 8.15], [-7.697, 3.06, 8.145], [-1.52, 3.077, 8.152], [-4.638, 6.146, 8.177], [-4.621, 3.07, 8.177], [-1.528, 6.182, 8.188], [1.529, 3.063, 8.196], [0.031, 6.418, 9.23], [-0.013, 2.804, 9.254], [-6.174, 3.008, 9.273], [-3.063, 3.111, 9.266], [0.005, 0.018, 9.273], [-3.094, 6.186, 9.288], [-6.174, 6.141, 9.33], [-2.536, 1.663, 10.866], [-3.104, 4.65, 10.957], [-6.075, 7.807, 10.99], [-6.254, 4.424, 11.002], [-3.281, 7.696, 11.006], [0.109, 1.423, 11.018], [-0.39, 4.638, 11.34], [-4.79, 6.05, 11.512], [-4.35, 2.716, 12.405], [-7.748, 2.972, 12.868], [-7.327, 6.141, 12.858], [-1.533, 0.844, 13.141], [-2.743, 6.008, 13.39], [-5.614, 2.353, 15.893], [-1.516, 3.217, 15.74], [-6.645, 7.448, 15.947], [-4.089, 5.466, 16.664], [-0.001, 6.439, 16.622], [-8.162, 4.423, 16.639], [-4.624, 8.071, 17.691], [-3.583, 2.903, 17.615], [0.5, 3.878, 17.649], [-2.264, 6.994, 18.088], [-1.238, 1.813, 18.027], [-6.334, 5.964, 18.141], [-5.854, 3.45, 19.098], [-1.768, 4.445, 18.97], [2.322, 5.443, 19.139], [-4.307, 6.656, 19.954], [-3.287, 1.403, 19.82], [0.755, 2.407, 19.89]]}, "structure_relaxed_in_r2scan": {"lattice_angstrom": [[3.079, 6.157, 0.0], [-9.236, 3.079, 0.0], [1.41, -3.513, 36.66]], "species": ["Bi", "Bi", "Bi", "Bi", "Bi", "Bi", "Si", "Ni", "Ni", "Ni", "Ni", "Ni", "Ni", "Si", "Si", "Si", "Si", "Si", "Si", "Si", "C", "C", "C", "C", "C", "C", "C", "Si", "Si", "Si", "Si", "Si", "Si", "Si", "C", "C", "C", "C", "C", "C", "C", "Si", "Si", "Si", "Si", "Si", "Si", "Si", "C", "C", "C", "C", "C", "C", "C", "Si", "Si", "Si", "Si", "Si", "Si", "Si", "C", "C", "C", "C", "C", "C", "C", "Si", "Si", "Si", "Si", "Si", "Si", "Si", "C", "C", "C", "C", "C", "C", "C", "Si", "Si", "Si", "Si", "Si", "Si", "Si", "C", "C", "C", "C", "C", "C", "C", "Si", "Si", "Si", "Si", "Si", "Si", "Si", "C", "C", "C", "C", "C", "C", "C", "Si", "Si", "Si", "Si", "Si", "Si", "Si", "C", "C", "C", "C", "C", "C", "C", "Si", "Si", "Si", "Si", "Si", "Si", "Si", "C", "C", "C", "C", "C", "C", "C", "Si", "Si", "Si", "Si", "Si", "Si", "Si", "Ni", "Ni", "Ni", "Ni", "Ni", "Ni", "Bi", "Si", "Bi", "Bi", "Bi", "Bi", "Bi", "Bi", "Bi", "Bi", "Bi", "Bi", "Bi", "Ni", "Ni", "Ni", "Ni", "Ni", "Ni", "Bi", "Bi", "Bi", "Bi", "Bi", "Bi"], "cartesian_positions_angstrom": [[-4.76, 7.604, -14.575], [-4.639, 1.868, -14.184], [-1.301, 3.276, -13.827], [-7.405, 5.692, -13.785], [1.286, 6.073, -13.641], [-3.804, 4.911, -12.617], [-7.623, 3.229, -12.384], [-1.372, 5.882, -12.374], [-6.144, 7.74, -12.115], [-2.912, 1.716, -12.112], [-3.25, 7.605, -12.086], [0.427, 4.183, -12.057], [-0.035, 1.572, -12.018], [-1.507, 7.668, -10.482], [-1.224, 4.66, -10.431], [-1.557, 1.559, -10.354], [-4.71, 7.684, -10.32], [1.683, 4.614, -10.305], [-7.57, 4.61, -10.266], [-5.048, 4.616, -10.268], [-1.525, 3.13, -9.311], [-1.51, 6.159, -9.299], [-4.656, 3.048, -9.308], [1.557, 6.178, -9.255], [-4.643, 6.146, -9.233], [-7.708, 3.051, -9.199], [-7.674, 6.17, -9.192], [-3.089, 3.106, -8.23], [-3.061, 6.134, -8.206], [0.006, 6.173, -8.177], [-0.001, 3.098, -8.166], [-6.162, 3.037, -8.152], [-0.002, 0.011, -8.142], [-6.152, 6.164, -8.103], [-3.077, 1.564, -7.11], [-3.081, 4.614, -7.1], [-3.072, 7.664, -7.08], [-0.002, 4.634, -7.079], [-0.006, 1.556, -7.073], [-6.148, 4.597, -7.064], [-6.162, 7.709, -7.045], [-4.612, 1.537, -5.999], [-1.544, 4.62, -5.998], [-1.547, 1.553, -5.995], [-4.61, 4.61, -5.988], [-7.695, 4.618, -5.986], [-4.61, 7.691, -5.982], [1.532, 4.625, -5.977], [-1.541, 3.085, -4.901], [-1.537, 6.158, -4.904], [-7.698, 6.158, -4.897], [1.534, 6.168, -4.9], [-4.614, 3.073, -4.9], [-4.616, 6.152, -4.897], [-7.695, 3.078, -4.898], [0.0, 0.0, -3.81], [0.0, 3.079, -3.81], [-6.157, 3.079, -3.81], [-6.157, 6.157, -3.81], [0.0, 6.157, -3.81], [-3.079, 3.079, -3.81], [-3.079, 6.157, -3.81], [0.0, 1.539, -2.721], [0.0, 4.618, -2.721], [-6.157, 4.618, -2.721], [-6.157, 7.696, -2.721], [-3.079, 1.539, -2.721], [-3.079, 4.618, -2.721], [-3.079, 7.696, -2.721], [-4.618, 7.696, -1.633], [-7.696, 4.618, -1.633], [-4.618, 1.539, -1.633], [-4.618, 4.618, -1.633], [1.539, 4.618, -1.633], [-1.539, 1.539, -1.633], [-1.539, 4.618, -1.633], [-7.696, 3.079, -0.544], [-7.696, 6.157, -0.544], [-4.618, 3.079, -0.544], [-4.618, 6.157, -0.544], [1.539, 6.157, -0.544], [-1.539, 3.079, -0.544], [-1.539, 6.157, -0.544], [-3.079, 6.157, 0.544], [-6.157, 3.079, 0.544], [0.0, 6.157, 0.544], [-3.079, 3.079, 0.544], [-6.157, 6.157, 0.544], [0.0, 0.0, 0.544], [0.0, 3.079, 0.544], [-3.079, 7.696, 1.633], [-6.157, 4.618, 1.633], [-3.079, 1.539, 1.633], [-3.079, 4.618, 1.633], [-6.157, 7.696, 1.633], [0.0, 1.539, 1.633], [0.0, 4.618, 1.633], [-1.539, 4.618, 2.721], [-4.618, 1.539, 2.721], [1.539, 4.618, 2.721], [-1.539, 1.539, 2.721], [-4.618, 4.618, 2.721], [-4.618, 7.696, 2.721], [-7.696, 4.618, 2.721], [-1.539, 6.157, 3.81], [-4.618, 3.079, 3.81], [1.539, 6.157, 3.81], [-1.539, 3.079, 3.81], [-4.618, 6.157, 3.81], [-7.696, 3.079, 3.81], [1.539, 3.079, 3.81], [0.002, 3.078, 4.896], [0.0, 6.158, 4.896], [-6.158, 6.151, 4.9], [-0.0, -0.009, 4.9], [-3.078, 3.086, 4.901], [-3.078, 6.153, 4.904], [-6.158, 3.075, 4.9], [0.01, 1.536, 5.981], [-3.084, 1.544, 5.981], [-3.084, 7.693, 5.99], [-6.15, 4.611, 5.991], [-6.167, 7.684, 5.992], [0.002, 4.619, 5.985], [-3.073, 4.619, 6.007], [-1.535, 1.546, 7.048], [-4.624, 1.556, 7.073], [-7.685, 4.598, 7.077], [-4.63, 7.676, 7.08], [-4.619, 4.614, 7.099], [-1.519, 4.626, 7.089], [1.527, 4.604, 7.084], [1.544, 6.157, 8.137], [-7.703, 3.055, 8.153], [-1.52, 3.079, 8.152], [-4.632, 6.144, 8.181], [-4.617, 3.074, 8.193], [-1.528, 6.182, 8.178], [1.527, 3.06, 8.186], [0.033, 6.415, 9.2], [-0.007, 2.83, 9.258], [-6.177, 3.012, 9.271], [-3.051, 3.101, 9.277], [-0.005, 0.001, 9.262], [-3.082, 6.199, 9.275], [-6.18, 6.133, 9.31], [-2.598, 1.612, 10.899], [-3.032, 4.681, 10.967], [-6.072, 7.772, 10.976], [-6.295, 4.423, 11.007], [-3.263, 7.68, 11.037], [0.075, 1.421, 11.02], [-0.346, 4.691, 11.341], [-4.785, 6.015, 11.5], [-4.369, 2.793, 12.434], [-7.829, 2.906, 12.846], [-7.381, 6.076, 12.839], [-1.627, 0.903, 13.176], [-2.768, 6.045, 13.438], [-5.598, 2.316, 15.855], [-1.54, 3.196, 15.702], [-6.618, 7.441, 15.913], [-4.106, 5.455, 16.66], [-0.014, 6.429, 16.597], [-8.164, 4.422, 16.586], [-4.636, 8.097, 17.702], [-3.576, 2.871, 17.598], [0.513, 3.842, 17.612], [-2.278, 7.04, 18.086], [-1.232, 1.857, 18.012], [-6.333, 6.007, 18.118], [-5.843, 3.498, 19.092], [-1.737, 4.485, 18.957], [2.302, 5.473, 19.114], [-4.301, 6.679, 19.945], [-3.308, 1.473, 19.841], [0.752, 2.465, 19.896]]}}, {"contact_face": "(111)", "contact_strains_percent": [2.5, -1.6], "area_angstrom2": 47.4, "formula": "C55Bi16Ni13Si60", "electron_barrier_eV": 0.63, "hole_barrier_eV": 1.59, "interface_energy_J_per_m2": 1.4, "k_mesh": [4, 4, 1], "largest_force_eV_per_angstrom": 0.092, "relaxation_settled": true, "thickest_mixed_layer_angstrom": 0.0, "contact_atoms": 29, "contact_atoms_over_3.6_angstrom_from_the_semiconductors": 17, "structure_from_the_learned_potential": {"lattice_angstrom": [[3.079, 6.157, 0.0], [-6.157, 3.079, 0.0], [-2.059, 0.154, 39.341]], "species": ["Ni", "Bi", "Bi", "Bi", "Bi", "Ni", "Ni", "Ni", "Si", "Si", "Si", "Si", "Si", "C", "C", "C", "C", "C", "Si", "Si", "Si", "Si", "Si", "C", "C", "C", "C", "C", "Si", "Si", "Si", "Si", "Si", "C", "C", "C", "C", "C", "Si", "Si", "Si", "Si", "Si", "C", "C", "C", "C", "C", "Si", "Si", "Si", "Si", "Si", "C", "C", "C", "C", "C", "Si", "Si", "Si", "Si", "Si", "C", "C", "C", "C", "C", "Si", "Si", "Si", "Si", "Si", "C", "C", "C", "C", "C", "Si", "Si", "Si", "Si", "Si", "C", "C", "C", "C", "C", "Si", "Si", "Si", "Si", "Si", "C", "C", "C", "C", "C", "Si", "Si", "Si", "Si", "Si", "C", "C", "C", "C", "C", "Si", "Si", "Si", "Si", "Si", "C", "C", "C", "C", "C", "Si", "Si", "Si", "Si", "Si", "Ni", "Ni", "Ni", "Ni", "Bi", "Bi", "Bi", "Bi", "Ni", "Ni", "Bi", "Bi", "Bi", "Bi", "Ni", "Ni", "Bi", "Bi", "Bi", "Bi", "Ni"], "cartesian_positions_angstrom": [[-1.321, 6.339, -16.789], [-3.342, 4.615, -15.9], [-0.039, 3.914, -16.038], [-2.95, 8.286, -15.213], [0.582, 7.219, -15.031], [-1.701, 6.002, -14.258], [-4.471, 6.289, -14.206], [-1.724, 3.36, -14.157], [0.006, 3.101, -12.63], [-0.342, 6.144, -12.506], [-3.216, 3.11, -12.499], [-5.692, 3.074, -12.491], [-3.083, 6.149, -12.494], [0.006, 1.548, -11.5], [0.001, 4.627, -11.467], [-0.017, 7.67, -11.453], [-3.052, 7.722, -11.433], [-3.093, 4.632, -11.377], [-1.534, 1.521, -10.401], [1.544, 4.648, -10.38], [-1.541, 4.61, -10.338], [-4.63, 4.643, -10.333], [-1.534, 7.693, -10.318], [-1.536, 3.059, -9.281], [1.54, 6.167, -9.273], [1.529, 3.109, -9.267], [-4.624, 3.09, -9.252], [-1.536, 6.15, -9.245], [-3.075, 3.078, -8.174], [-0.004, 3.082, -8.175], [-3.084, 6.162, -8.169], [3.073, 6.162, -8.168], [0.006, 6.16, -8.168], [-3.079, 4.619, -7.085], [-0.001, 1.545, -7.081], [-3.077, 1.542, -7.079], [-0.002, 4.619, -7.082], [-3.084, 7.701, -7.08], [-1.54, 4.621, -5.991], [-1.541, 7.698, -5.991], [-4.618, 4.618, -5.991], [1.536, 4.618, -5.989], [-1.539, 1.542, -5.988], [-4.618, 3.079, -4.901], [1.539, 3.078, -4.901], [1.539, 6.158, -4.901], [-1.54, 3.081, -4.901], [-1.54, 6.159, -4.902], [0.0, 6.157, -3.81], [-3.079, 3.079, -3.81], [-3.079, 6.157, -3.81], [0.0, 0.0, -3.81], [0.0, 3.079, -3.81], [-3.079, 1.539, -2.721], [-3.079, 4.618, -2.721], [-3.079, 7.696, -2.721], [0.0, 1.539, -2.721], [0.0, 4.618, -2.721], [1.539, 4.618, -1.633], [-1.539, 1.539, -1.633], [-1.539, 4.618, -1.633], [-1.539, 7.696, -1.633], [-4.618, 4.618, -1.633], [1.539, 6.157, -0.544], [-1.539, 3.079, -0.544], [-1.539, 6.157, -0.544], [-4.618, 3.079, -0.544], [1.539, 3.079, -0.544], [-3.079, 6.157, 0.544], [0.0, 0.0, 0.544], [0.0, 3.079, 0.544], [0.0, 6.157, 0.544], [-3.079, 3.079, 0.544], [-3.079, 7.696, 1.633], [0.0, 1.539, 1.633], [0.0, 4.618, 1.633], [-3.079, 1.539, 1.633], [-3.079, 4.618, 1.633], [-1.539, 4.618, 2.721], [-1.539, 7.696, 2.721], [-4.618, 4.618, 2.721], [1.539, 4.618, 2.721], [-1.539, 1.539, 2.721], [-1.539, 6.157, 3.81], [-4.618, 3.079, 3.81], [1.539, 3.079, 3.81], [1.539, 6.157, 3.81], [-1.539, 3.079, 3.81], [0.0, 3.076, 4.898], [-0.0, 6.155, 4.897], [-3.078, 3.078, 4.899], [-3.079, 6.154, 4.9], [0.001, -0.004, 4.898], [0.001, 4.616, 5.988], [0.001, 1.535, 5.988], [-3.078, 1.538, 5.989], [-3.078, 7.692, 5.992], [-3.077, 4.616, 5.995], [-1.537, 1.531, 7.075], [-1.538, 7.692, 7.08], [1.537, 4.617, 7.078], [-1.534, 4.617, 7.08], [-4.619, 4.611, 7.081], [-1.537, 3.07, 8.163], [1.54, 3.078, 8.169], [-1.517, 6.157, 8.179], [-4.635, 3.07, 8.178], [1.534, 6.154, 8.177], [-3.082, 3.068, 9.242], [-3.064, 6.154, 9.244], [-0.002, 3.072, 9.255], [3.057, 6.15, 9.278], [0.017, 6.155, 9.292], [-3.07, 4.606, 10.286], [-3.076, 7.697, 10.363], [-0.029, 1.532, 10.369], [0.003, 7.694, 10.38], [0.019, 4.61, 10.383], [-4.596, 4.573, 11.409], [1.564, 4.285, 11.41], [-1.555, 1.842, 11.436], [-1.561, 4.625, 11.455], [-1.539, 7.732, 11.523], [-1.84, 6.112, 13.073], [-4.343, 5.94, 13.11], [-1.828, 3.175, 13.153], [-4.506, 3.25, 13.187], [2.475, 5.272, 13.989], [-0.077, 7.405, 14.492], [0.031, 2.415, 14.891], [-2.855, 4.718, 15.078], [-4.833, 3.039, 15.828], [1.842, 6.608, 16.344], [-0.031, 4.949, 17.373], [-2.8, 7.366, 17.495], [-2.686, 2.208, 17.793], [0.654, 1.452, 18.043], [1.828, 5.976, 18.982], [-0.788, 6.628, 19.408], [-2.713, 5.032, 20.298], [0.707, 4.22, 20.683], [-2.304, 8.34, 20.887], [-1.97, 1.441, 21.041], [-0.794, 6.02, 22.044]]}, "structure_relaxed_in_r2scan": {"lattice_angstrom": [[3.079, 6.157, 0.0], [-6.157, 3.079, 0.0], [-1.953, 0.15, 39.462]], "species": ["Ni", "Bi", "Bi", "Bi", "Bi", "Ni", "Ni", "Ni", "Si", "Si", "Si", "Si", "Si", "C", "C", "C", "C", "C", "Si", "Si", "Si", "Si", "Si", "C", "C", "C", "C", "C", "Si", "Si", "Si", "Si", "Si", "C", "C", "C", "C", "C", "Si", "Si", "Si", "Si", "Si", "C", "C", "C", "C", "C", "Si", "Si", "Si", "Si", "Si", "C", "C", "C", "C", "C", "Si", "Si", "Si", "Si", "Si", "C", "C", "C", "C", "C", "Si", "Si", "Si", "Si", "Si", "C", "C", "C", "C", "C", "Si", "Si", "Si", "Si", "Si", "C", "C", "C", "C", "C", "Si", "Si", "Si", "Si", "Si", "C", "C", "C", "C", "C", "Si", "Si", "Si", "Si", "Si", "C", "C", "C", "C", "C", "Si", "Si", "Si", "Si", "Si", "C", "C", "C", "C", "C", "Si", "Si", "Si", "Si", "Si", "Ni", "Ni", "Ni", "Ni", "Bi", "Bi", "Bi", "Bi", "Ni", "Ni", "Bi", "Bi", "Bi", "Bi", "Ni", "Ni", "Bi", "Bi", "Bi", "Bi", "Ni"], "cartesian_positions_angstrom": [[-1.322, 6.31, -16.817], [-3.319, 4.646, -15.89], [-0.028, 3.986, -16.001], [-2.964, 8.286, -15.198], [0.562, 7.282, -15.097], [-1.684, 6.016, -14.267], [-4.491, 6.254, -14.183], [-1.694, 3.364, -14.131], [0.03, 3.096, -12.59], [-0.349, 6.144, -12.492], [-3.231, 3.107, -12.48], [-5.723, 3.056, -12.497], [-3.068, 6.143, -12.472], [0.008, 1.541, -11.492], [0.001, 4.623, -11.456], [-0.013, 7.667, -11.446], [-3.058, 7.706, -11.418], [-3.084, 4.627, -11.365], [-1.532, 1.514, -10.395], [1.544, 4.646, -10.367], [-1.538, 4.604, -10.332], [-4.629, 4.637, -10.331], [-1.536, 7.687, -10.313], [-1.532, 3.055, -9.273], [1.542, 6.164, -9.262], [1.53, 3.1, -9.26], [-4.622, 3.084, -9.247], [-1.532, 6.147, -9.238], [-3.074, 3.076, -8.173], [-0.002, 3.079, -8.171], [-3.082, 6.158, -8.167], [3.075, 6.158, -8.165], [0.008, 6.158, -8.163], [-3.078, 4.616, -7.081], [0.001, 1.541, -7.077], [-3.076, 1.541, -7.077], [-0.0, 4.617, -7.076], [-3.08, 7.696, -7.076], [-1.54, 4.62, -5.989], [-1.539, 7.697, -5.989], [-4.617, 4.616, -5.99], [1.539, 4.616, -5.988], [-1.538, 1.541, -5.988], [-4.618, 3.079, -4.898], [1.54, 3.077, -4.898], [1.539, 6.157, -4.899], [-1.539, 3.08, -4.898], [-1.539, 6.158, -4.898], [0.0, 6.157, -3.81], [-3.079, 3.079, -3.81], [-3.079, 6.157, -3.81], [0.0, 0.0, -3.81], [0.0, 3.079, -3.81], [-3.079, 1.539, -2.721], [-3.079, 4.618, -2.721], [-3.079, 7.696, -2.721], [0.0, 1.539, -2.721], [0.0, 4.618, -2.721], [1.539, 4.618, -1.633], [-1.539, 1.539, -1.633], [-1.539, 4.618, -1.633], [-1.539, 7.696, -1.633], [-4.618, 4.618, -1.633], [1.539, 6.157, -0.544], [-1.539, 3.079, -0.544], [-1.539, 6.157, -0.544], [-4.618, 3.079, -0.544], [1.539, 3.079, -0.544], [-3.079, 6.157, 0.544], [0.0, 0.0, 0.544], [0.0, 3.079, 0.544], [0.0, 6.157, 0.544], [-3.079, 3.079, 0.544], [-3.079, 7.696, 1.633], [0.0, 1.539, 1.633], [0.0, 4.618, 1.633], [-3.079, 1.539, 1.633], [-3.079, 4.618, 1.633], [-1.539, 4.618, 2.721], [-1.539, 7.696, 2.721], [-4.618, 4.618, 2.721], [1.539, 4.618, 2.721], [-1.539, 1.539, 2.721], [-1.539, 6.157, 3.81], [-4.618, 3.079, 3.81], [1.539, 3.079, 3.81], [1.539, 6.157, 3.81], [-1.539, 3.079, 3.81], [0.001, 3.077, 4.899], [-0.0, 6.157, 4.899], [-3.078, 3.078, 4.9], [-3.079, 6.156, 4.901], [0.001, -0.003, 4.9], [0.001, 4.617, 5.986], [0.003, 1.536, 5.987], [-3.078, 1.54, 5.988], [-3.078, 7.693, 5.991], [-3.077, 4.617, 5.992], [-1.536, 1.534, 7.074], [-1.537, 7.694, 7.082], [1.537, 4.617, 7.077], [-1.534, 4.617, 7.079], [-4.617, 4.614, 7.082], [-1.534, 3.071, 8.16], [1.541, 3.08, 8.168], [-1.521, 6.155, 8.171], [-4.628, 3.072, 8.174], [1.537, 6.156, 8.164], [-3.077, 3.069, 9.245], [-3.061, 6.156, 9.247], [-0.001, 3.074, 9.253], [3.058, 6.15, 9.267], [0.018, 6.158, 9.277], [-3.068, 4.61, 10.291], [-3.07, 7.698, 10.349], [-0.018, 1.532, 10.356], [0.004, 7.691, 10.368], [0.013, 4.616, 10.363], [-4.599, 4.575, 11.394], [1.558, 4.354, 11.405], [-1.545, 1.755, 11.442], [-1.548, 4.622, 11.429], [-1.535, 7.731, 11.496], [-1.855, 6.108, 13.049], [-4.342, 5.945, 13.106], [-1.873, 3.153, 13.119], [-4.514, 3.258, 13.201], [2.458, 5.257, 13.95], [-0.172, 7.437, 14.529], [-0.01, 2.379, 14.796], [-2.88, 4.713, 15.027], [-4.896, 3.1, 15.828], [1.81, 6.59, 16.303], [-0.029, 4.884, 17.432], [-2.76, 7.409, 17.549], [-2.692, 2.189, 17.794], [0.65, 1.498, 18.019], [1.797, 6.071, 18.933], [-0.751, 6.568, 19.473], [-2.723, 5.005, 20.389], [0.718, 4.283, 20.707], [-2.326, 8.318, 20.884], [-1.953, 1.506, 21.035], [-0.777, 6.071, 22.081]]}}], "notes_on_the_results": {"notes": ["the chemical potentials given are in the middle of the range that the two crystals allow; the search could add or remove atoms at those, as if from a reservoir, and the interface energy includes what that gained; had the two crystals been their only source, with pure elements left over, the same cells would give about 1.6 J/m², or less if those elements reacted in turn"]}, "run_times": ["structure search with the learned potential PET-MAD, 5 runs (121 to 222 atoms): 563 to 1,322 s each on 16 vCPUs (AMD EPYC, Intel Xeon).", "r²SCAN relaxation in our DFT code, 2 runs (144 to 177 atoms): 121 to 446 s each on 16 vCPUs (AMD EPYC, Intel Xeon).", "r²SCAN single point in our DFT code (177 atoms): 612 s on 16 vCPUs (AMD EPYC).", "r²SCAN single point in our DFT code (144 atoms): 108 s on 16 vCPUs (Intel Xeon)."]}